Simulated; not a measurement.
{"formula": "K4V2O3(SO4)4", "space_group": "P-1", "property": "effective masses", "method": {"name": "r²SCAN without spin–orbit coupling or phonons, as the bare bands' conductivity masses, averaged over each edge's carriers at 300 K", "program": "The DFT code and BoltzTraP2 26.3.1"}, "notes": ["A carrier's mass is the harmonic mean over directions.", "The distance to the next band is the least at one k-point, among the states within 0.1 eV of the edge.", "A density-of-states mass gives the effective density of states at 300 K, and can lie under the conductivity mass where a band isn't parabolic.", "Values are capped at 50 mₑ. A heavier mass is only rough, and the interpolation's noise can make it far too light.", "Coordinates of k are in the reciprocal axes of the conventional cell.", "The remaining notes are on the crystal's structure and ground state.", "In our tests on thirteen oxides of pentavalent V, the gap in r²SCAN was from 13% narrower than the measured one to 30% wider, and more often wider."], "caution": "Some of these results are doubtful; see the notes after them.", "values": {"electron_mass_mₑ": "over 50", "electron_masses_by_direction_mₑ": {"at 23° from a": "over 50", "at 12° from [11−1]": "over 50", "at 10° from [1−1−1]": "over 50"}, "electron_density_of_states_mass_mₑ": 26, "effective_density_of_conduction_states_at_300_K_per_cm3": 3.4e+21, "conduction_bottom_at": "zone-boundary point k = (0.5, 0.5, 0)", "distance_to_the_next_conduction_band_eV": 0.0, "hole_mass_mₑ": "over 50", "hole_masses_by_direction_mₑ": {"at 19° from [011]": 46, "at 14° from [1−11]": "over 50", "at 15° from the normal to the bc plane": "over 50"}, "hole_density_of_states_mass_mₑ": 14, "effective_density_of_valence_states_at_300_K_per_cm3": 1.3e+21, "valence_top_at": "zone-boundary point k = (0, 0.5, 0.5)", "distance_to_the_next_valence_band_eV": 0.0}, "structure": {"cell": {"a": 7.878, "b": 10.434, "c": 11.912, "alpha": 76.74, "beta": 74.94, "gamma": 71.21}, "sites": [["K", "2i", 0.0602, 0.1652, 0.0486], ["K", "2i", 0.2041, 0.6509, 0.5527], ["K", "2i", 0.2926, 0.4581, 0.1436], ["K", "2i", 0.401, 0.0308, 0.3417], ["V", "2i", 0.1184, 0.2232, 0.6941], ["V", "2i", 0.4573, 0.2831, 0.7969], ["S", "2i", 0.0764, 0.9984, 0.6501], ["S", "2i", 0.1949, 0.5239, 0.8622], ["S", "2i", 0.3003, 0.3168, 0.472], ["S", "2i", 0.4228, 0.8245, 0.0034], ["O", "2i", 0.0137, 0.1476, 0.5939], ["O", "2i", 0.0456, 0.5995, 0.8018], ["O", "2i", 0.0594, 0.7107, 0.2178], ["O", "2i", 0.0758, 0.0548, 0.2855], ["O", "2i", 0.1259, 0.3689, 0.5706], ["O", "2i", 0.1738, 0.022, 0.7374], ["O", "2i", 0.1726, 0.3947, 0.9371], ["O", "2i", 0.2052, 0.9157, 0.566], ["O", "2i", 0.2348, 0.9022, 0.0034], ["O", "2i", 0.233, 0.3233, 0.3678], ["O", "2i", 0.2493, 0.608, 0.9205], ["O", "2i", 0.2977, 0.2204, 0.7598], ["O", "2i", 0.3647, 0.472, 0.7615], ["O", "2i", 0.3772, 0.1744, 0.5259], ["O", "2i", 0.3717, 0.7462, 0.3069], ["O", "2i", 0.4137, 0.4064, 0.4584], ["O", "2i", 0.4382, 0.6824, 0.0782], ["O", "2i", 0.4601, 0.1857, 0.1117], ["O", "2i", 0.494, 0.1214, 0.9197]], "relaxed_in": "r²SCAN", "starting_structure": "a calculated one from the Materials Project"}, "ground_state": {"method": "r²SCAN", "program": "dft", "energy_above_hull_meV_per_atom": 0, "magnetic_order": "none"}, "notes_on_the_results": {"notes": ["The conduction band comes within 0.02 eV of its bottom at the zone-boundary point k = (0, 0.5, 0.5) too.", "Electrons, whose edge lies at the zone-boundary point k = (0.5, 0.5, 0): 540 mₑ at 23° from a, 1300 at 12° from [11−1] and 4000 at 10° from [1−1−1], with a harmonic mean of 1000. Their band comes within 0.02 eV of that edge at the zone-boundary point k = (0, 0.5, 0.5), where the gap counts as direct. Their density-of-states mass, with all bands and valleys, is 26.5 mₑ. At the edge's own wavevector, the next band lies 0.01 eV higher. Among the states within 0.1 eV of the edge, that vertical distance falls to zero.", "Holes, whose edge lies at the zone-boundary point k = (0, 0.5, 0.5): 45.7 mₑ at 19° from [011], 70 at 14° from [1−11] and 140 at 15° from the normal to the bc plane, with a harmonic mean of 70. Their density-of-states mass, with all bands and valleys, is 14.0 mₑ. At the edge's own wavevector, the next band lies 0.05 eV lower. Among the states within 0.1 eV of the edge, that vertical distance falls to zero."], "on_the_method": {"known_error": "We have no test on bands as narrow as its electrons' and holes', whose masses depend strongly on the functional, and whose real carriers often hop as small polarons."}}, "run_times": {"this_property": ["r²SCAN single point with band energies, 4 runs (58 atoms, 12 k-points): from 75 s (bands at 40 k-points) to 2.4 min (bands at 320 k-points) on 16 vCPUs, summing to 7.3 min.", "BoltzTraP2, band interpolation and Boltzmann transport (58 atoms, 14 bands, 38 irreducible k-points): 4 s on 4 vCPUs (AMD EPYC).", "Together these used 1.9 vCPU-hours."]}}